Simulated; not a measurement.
{"formula": "Cu2PdSi", "space_group": "I-4m2", "property": "relaxed structure and formation energy", "method": {"name": "r²SCAN", "program": "dft", "known_error": "On alloys and other crystals with few anions or none in our tests, it missed measured formation enthalpies by 0.05 eV per atom and volumes by 1.5% on average. Its competing phases and elements may have used any of our builds. Put on one zero, their energies agreed within 0.13 meV per atom in nine of ten, but about one magnetic run in fifty ended in another state."}, "notes": ["A learned potential took the relaxation's first steps, and DFT finished it. No distortion of lower symmetry was looked for, except any that an order of spins or orbitals brings, so the crystal may be unstable against one.", "The hull is built from a list of measured and predicted phases of these elements, in the same method. Most of those were relaxed by a learned potential and then loosely by DFT, which in a few left the potential's cell as it was.", "In our tests the cohesive energies of 22 transition metals missed by 0.4 eV per atom on average, and a compound carries its elements' errors in proportion.", "The states at the Fermi level are averaged over about 0.1 eV.", "A label such as Cu1 counts that element's sites, in the structure's order.", "The formation energy is relative to fcc Cu, fcc Pd (ferromagnetic in r²SCAN, unlike the real metal; the moments lower that metal by about 10 meV per Pd atom) and diamond Si.", "Our list of phases has no other structure of this formula, so none was compared."], "values": {"formation_energy_eV_per_atom": -0.206, "energy_above_hull_meV_per_atom": 100, "cohesive_energy_eV_per_atom": 4.35, "band_gap_eV": 0.0, "states_at_fermi_level_per_eV_per_atom": 0.37, "unenhanced_sommerfeld_coefficient_mJ_per_K2_per_mol_of_atoms": 0.87, "density_g_per_cm3": 8.69, "volume_Å3_per_atom": 12.49, "magnetic_order": "none", "dimensions_of_bonding": 3, "is_polar": false, "nearest_neighbours_Å": {"Cu–Cu": 2.6, "Cu–Pd": 2.6, "Cu–Si": 2.6}, "neighbours": {"Cu1": "4 Cu at 2.60 Å, 4 Si at 2.60 Å and 4 Pd at 2.62 Å [cuboctahedron]", "Cu2": "4 Cu at 2.60 Å, 4 Pd at 2.60 Å and 4 Si at 2.62 Å [cuboctahedron]", "Pd": "8 Cu (4 at 2.60 and 4 at 2.62 Å) and 4 Si at 2.60 Å [cuboctahedron]", "Si": "8 Cu (4 at 2.60 and 4 at 2.62 Å) and 4 Pd at 2.60 Å [cuboctahedron]"}, "shortest_distances_of_other_pairs_Å": {"Pd–Pd": 3.71, "Si–Si": 3.71}, "lowest_mixture_of_other_formulas": [{"formula": "Cu4Si", "space_group": "P2_13", "share_of_atoms": 0.625, "formation_energy_eV_per_atom": -0.081, "structure_is_from": "our own calculations"}, {"formula": "Pd2Si", "space_group": "P-62m", "share_of_atoms": 0.375, "formation_energy_eV_per_atom": -0.683, "structure_is_from": "the Materials Project"}], "energy_above_that_mixture_meV_per_atom": 100}, "structure": {"cell": {"a": 3.71, "c": 7.26}, "sites": [["Cu", "2a", 0, 0, 0], ["Cu", "2c", 0, 0.5, 0.25], ["Pd", "2b", 0, 0, 0.5], ["Si", "2d", 0, 0.5, 0.75]], "relaxed_in": "r²SCAN", "before_relaxation": {"source": "a calculated one from the Alexandria database", "space_group": "I-4m2", "cell": {"a": 3.73, "c": 7.427}, "sites": [["Cu", "2a", 0, 0, 0], ["Cu", "2c", 0, 0.5, 0.25], ["Pd", "2b", 0, 0, 0.5], ["Si", "2d", 0, 0.5, 0.75]]}}, "notes_on_the_results": {"notes": ["No lower state came from starting with parallel or opposed spins."]}, "run_times": {"relaxation_and_ground_state": ["The learned potential PET-MAD, first guess at the structure, which DFT may not use (4 atoms): 9 s on 4 vCPUs (Intel Xeon).", "r²SCAN single point, 8 runs: from 7 s (4 atoms, 600 k-points, spin-polarised, light settings) to 30 s (8 atoms, 300 k-points, spin-polarised, light settings) on 4 vCPUs (Intel Xeon), summing to 1.9 min.", "r²SCAN relaxation (4 atoms, 800 k-points, 6 steps): 15 s on 4 vCPUs (Intel Xeon).", "r²SCAN relaxation (4 atoms, 4,500 k-points, 5 steps): 8 s on 16 vCPUs (AMD EPYC).", "r²SCAN single point with band energies (4 atoms, 864 k-points, bands at 336 k-points): 16 s on 4 vCPUs (Intel Xeon).", "Together these used 12 vCPU-minutes."]}}